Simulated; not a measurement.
{"formula": "LaNi2Si2", "space_group": "I4/mmm", "property": "pair of antisites", "of": {"defect": "Ni and Si on each other's sites", "charge": 0}, "method": {"name": "r²SCAN supercell, relaxed in a fixed cell", "program": "dft", "known_error": "It wasn't checked against measurement; in our tests larger cells changed it by up to 0.52 eV, and may change it by more where the two atoms aren't neighbours or leave their sites."}, "notes": ["Two nearby atoms of unlike elements, from among La, Ni and Si, were exchanged in a supercell of 60 atoms that repeats every 10.0 Å, and all atoms were relaxed in the fixed cell."], "structure": {"cell": {"a": 4.097, "c": 9.703}, "sites": [["La", "2a", 0, 0, 0], ["Ni", "4d", 0, 0.5, 0.25], ["Si", "4e", 0, 0, 0.3647]], "relaxed_in": "r²SCAN", "starting_structure": "a calculated one from the Materials Project"}, "values": {"energy_to_exchange_two_nearby_atoms_eV": 1.59}, "ground_state": {"method": "r²SCAN", "program": "dft", "energy_above_hull_meV_per_atom": 0, "magnetic_order": "none"}, "notes_on_the_results": {"notes": ["The cheapest pair that stays exchanged is Ni–Si (2.33 Å), whose exchange takes 1.59 eV.", "The mean distance to the atoms that were nearest to each site goes from 2.33 to 2.42 Å with Si on Ni's site (3 Si and 1 Ni, which end at 2.26 to 2.50 Å) and from 2.33 to 2.51 Å with Ni on Si's site (1 Si and 3 Ni, which end at 2.26 to 2.61 Å).", "A learned potential (PET-OMat) gave DFT its first guesses, and found no other low minimum by pushing the atoms around this pair, leaving aside any in which it goes back. Also relaxed: La–Ni (5.18 Å) from a pushed guess, 3.04 eV higher; La–Ni (5.18 Å) from its first guess, 3.14 eV higher. La–Ni (3.17 Å) doesn't count, since on relaxing one of the two atoms goes back to its own site. Further pairs were relaxed only with that potential, which puts La–Si (3.18 Å) and La–Si (3.54 Å) higher, though it can misrank them."]}, "run_times": {"this_property": ["The learned potential PET-OMat, relaxations of a supercell with an antisite pair, 2 runs (60 atoms): 37 s (4 defect positions) and 45 s (1 defect position) on 16 vCPUs (AMD EPYC).", "r²SCAN relaxation in a fixed cell, 6 runs (60 atoms, 24 k-points): from 76 s (4 steps) to 3.9 min (17 steps) on 16 vCPUs (AMD EPYC), summing to 14 min.", "r²SCAN single point, 11 runs (60 atoms): from 1.7 min (24 k-points, spin-polarised) to 4.8 min (150 k-points) on 16 vCPUs (AMD EPYC), summing to 29 min.", "r²SCAN single point, 2 runs (5 atoms): 9 s (288 k-points) and 28 s (1,800 k-points) on 4 vCPUs (AMD EPYC).", "Together these used 12 vCPU-hours.", "Its runs, timed or not, include those on the perfect crystal."]}}